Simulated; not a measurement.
{"formula": "BaMg3Ge2", "space_group": "C2/m", "property": "band gap", "method": {"name": "HSE06, without phonons or spin–orbit coupling", "program": "dft", "known_error": "In our tests HSE06 closed several narrow gaps, of up to 0.3 eV, and an optical one of 0.75 eV. A zero can also be false where the real crystal has a lower symmetry."}, "values": {"band_gap_eV": 0.0}, "structure": {"cell": {"a": 18.268, "b": 4.472, "c": 11.127, "beta": 103.4}, "sites": [["Ba", "2a", 0, 0, 0], ["Ba", "4i", 0.1543, 0, 0.7056], ["Mg", "2d", 0, 0.5, 0.5], ["Mg", "4i", 0.0449, 0, 0.3463], ["Mg", "4i", 0.2139, 0, 0.3923], ["Mg", "4i", 0.3218, 0, 0.0242], ["Mg", "4i", 0.3738, 0, 0.7848], ["Ge", "4i", 0.197, 0, 0.1336], ["Ge", "4i", 0.3545, 0, 0.5352], ["Ge", "4i", 0.4725, 0, 0.2194]], "relaxed_in": "r²SCAN", "starting_structure": "a calculated one from the Alexandria database"}, "ground_state": {"method": "r²SCAN", "program": "dft", "energy_above_hull_meV_per_atom": 48, "band_gap_eV": 0.0, "magnetic_order": "none"}, "run_times": {"this_property": ["HSE06 single point with band energies (18 atoms, 36 k-points, bands at 13 k-points): 6.1 min on 32 vCPUs (Intel Xeon)."]}}